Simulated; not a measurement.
{"formula": "Cu2SiSe2S", "space_group": "Cmc2_1", "property": "Pockels effect", "method": {"name": "r²SCAN perturbation theory for χ⁽²⁾, the Raman tensors, the Born charges and the vibrations at Γ, in a clamped cell at 0 K and at low optical frequency", "program": "The DFT code, with our own scripts for combining those by Veithen, Gonze and Ghosez's formula", "known_error": "In our tests on three crystals whose gaps in r²SCAN are under 1.5 eV, CdSe's r was 0.9 times the measured one, GaAs's 1.4 times, and CuCl's had the wrong sign."}, "notes": ["r is in Voigt's notation, with x, y and z along a, b and c. Symmetry gives the entries that aren't listed, and all change sign in the inverted crystal.", "Each largest value is over all polarisations of the light and directions of the field. The field's sense, which isn't given, is the one that makes r positive, and its parts' signs follow that.", "A field E changes the refractive index n by −n³rE/2.", "Copper's filled 3d levels lie too high in r²SCAN, which often makes the gap far too narrow, so the electrons' response may be several times too large.", "The remaining notes are on the crystal's structure and ground state.", "r²SCAN puts Cu's and Ag's filled d levels too high, so such a compound's gap is typically 0.6 to 1.1 eV too narrow, and can close."], "caution": "The crystal's structure or ground state is in some doubt; see the notes after the results.", "values": {"largest_r_pm_per_V": 2.08, "largest_n3r_pm_per_V": 59.1, "largest_n3r_over_the_permittivity_along_the_field_pm_per_V": 5.55, "of_the_largest_r": {"light_polarised": "at θ = 45° from z and φ = 0° from x", "field": "along a", "electrons_part_pm_per_V": 1.38, "ions_part_pm_per_V": 0.7, "clamped_permittivity_along_the_field": 10.6, "vibrations_that_give_most": [{"frequency_cm-1": 436, "part_pm_per_V": 0.23, "kinetic_energy": "82% on Si and 18% on Se"}, {"frequency_cm-1": 268, "part_pm_per_V": 0.23, "kinetic_energy": "80% on S and 13% on Cu"}, {"frequency_cm-1": 134, "part_pm_per_V": 0.23, "kinetic_energy": "73% on Cu and 21% on Se"}]}, "r_pm_per_V": {"r51": 2.08, "r42": 1.74, "r13": 1.55, "r33": -1.53, "r23": 1.42}, "electrons_parts_pm_per_V": {"r51": 1.38, "r42": 1.09, "r13": 1.46, "r33": -0.91, "r23": 1.25}, "ions_parts_pm_per_V": {"r51": 0.7, "r42": 0.65, "r13": 0.08, "r33": -0.62, "r23": 0.17}, "refractive_indices_for_light_polarised": {"along a": 3.003, "along b": 2.895, "along c": 3.097}}, "structure": {"cell": {"a": 11.426, "b": 6.575, "c": 6.225}, "sites": [["Cu", "8b", 0.1508, 0.1731, 0], ["Si", "4a", 0, 0.3394, 0.4855], ["Se", "8b", 0.1636, 0.1768, 0.3826], ["S", "4a", 0, 0.3485, 0.8521]], "relaxed_in": "r²SCAN", "starting_structure": "a calculated one, made by putting other elements into a structure from the Materials Project or the Crystallography Open Database and relaxing it with the learned potential PET-OMat"}, "ground_state": {"method": "r²SCAN", "program": "dft", "energy_above_hull_meV_per_atom": 32, "magnetic_order": "none"}, "notes_on_the_results": {"notes": ["The electrons' response keeps r²SCAN's own gap, which is about 1.2 eV on its k-mesh, though a mesh can miss the band edges. The cell is clamped, as above its acoustic resonances, so the part that a piezoelectric strain adds is left out.", "The product n³r is largest for about the same light and field as r.", "The ratio of n³r to the clamped permittivity along the field is largest for about the same light and field as r.", "The remaining notes are on the crystal's structure and ground state.", "Another structure of this formula, one from our own calculations in space group Cc, lies 22 meV per atom below the crystal."]}, "run_times": {"this_property": ["r²SCAN DFPT Raman tensors and χ⁽²⁾ with their ground state (12 atoms, 4×4×4 k-mesh, 576-point k-mesh for the density and further k-points of its own for the field's response): 9.5 min on 16 vCPUs (AMD EPYC).", "r²SCAN DFPT Γ-point phonons, permittivity and Born charges with their ground state (12 atoms, 96 k-points, 392-point k-mesh for the density and further k-points of its own for the field's response): 94 s on 16 vCPUs (AMD EPYC).", "Together these used 3.0 vCPU-hours."]}}